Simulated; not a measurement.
{"formula": "SrTeO3", "space_group": "C2", "property": "a calculation that gave no result", "of": {"calculation": "the study of a defect", "settings": {"put": "vacancy", "on": "Te", "light": true}}, "method": {"name": "the study of a defect, for the crystal as relaxed in r²SCAN", "program": "VASP 6.6.1"}, "notes": ["The remaining notes are on the crystal's structure and ground state.", "The gap in r²SCAN is typically 20 to 30% too narrow, by our tests."], "structure": {"cell": {"a": 28.214, "b": 5.913, "c": 15.324, "beta": 122.09}, "sites": [["Sr", "2a", 0, 0, 0], ["Sr", "2b", 0, 0.492, 0.5], ["Sr", "4c", 0.1226, 0.0126, 0.6065], ["Sr", "4c", 0.1228, 0.5391, 0.4173], ["Sr", "4c", 0.1271, 0.5301, 0.1572], ["Sr", "4c", 0.2443, 0.0558, 0.2805], ["Sr", "4c", 0.2471, 0.5633, 0.1112], ["Te", "4c", 0.0069, 0.0302, 0.3494], ["Te", "4c", 0.0213, 0.5261, 0.8523], ["Te", "4c", 0.1133, 0.0392, 0.2774], ["Te", "4c", 0.1471, 0.5558, 0.7811], ["Te", "4c", 0.1495, 0.0145, 0.0017], ["Te", "4c", 0.2372, 0.0477, 0.5814], ["O", "4c", 0.019, 0.2294, 0.8868], ["O", "4c", 0.0436, 0.1341, 0.6178], ["O", "4c", 0.0468, 0.7901, 0.4394], ["O", "4c", 0.0505, 0.6688, 0.9791], ["O", "4c", 0.0549, 0.6067, 0.2144], ["O", "4c", 0.0609, 0.253, 0.427], ["O", "4c", 0.0858, 0.6355, 0.655], ["O", "4c", 0.0965, 0.0951, 0.1447], ["O", "4c", 0.1621, 0.2846, 0.3376], ["O", "4c", 0.1679, 0.816, 0.3156], ["O", "4c", 0.1705, 0.2941, 0.0678], ["O", "4c", 0.176, 0.3029, 0.7522], ["O", "4c", 0.1794, 0.8308, 0.1185], ["O", "4c", 0.1831, 0.8186, 0.5459], ["O", "4c", 0.1925, 0.2948, 0.5705], ["O", "4c", 0.1938, 0.7621, 0.7707], ["O", "4c", 0.2094, 0.9533, 0.985], ["O", "4c", 0.233, 0.4973, 0.2783]], "relaxed_in": "r²SCAN", "starting_structure": "a measured one from the Crystallography Open Database"}, "ground_state": {"method": "r²SCAN", "program": "our DFT code", "energy_above_hull_meV_per_atom": 0, "magnetic_order": "none"}, "notes_on_the_results": {"notes": ["It was stopped before it finished."]}, "run_times": {"this_calculation": ["Our DFT code, HSE06 single point with band energies (60 atoms, 9 k-points, bands at 3 k-points): 9.2 min on 32 vCPUs (AMD EPYC).", "Our DFT code, r²SCAN single point with band energies (60 atoms, 24 k-points, bands at 4 k-points): 94 s on 16 vCPUs (AMD EPYC).", "Our DFT code, r²SCAN DFPT Γ-point phonons, permittivity and Born charges with their ground state, unfinished (60 atoms, 12 k-points): 13 h on 16 vCPUs (AMD EPYC)."]}}